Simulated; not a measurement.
{"title": "Selective deposition: binding and first reactions of PH₂(tBu) [(tert-butyl)phosphine] on bare Ge(100), with buckled dimers (p(2×2))", "notation": "A star marks what is bound to the surface. tBu is tert-butyl.", "series": [{"series": "Selective deposition: PH₂(tBu) [(tert-butyl)phosphine] on each surface", "what_changes": "the surface"}, {"series": "Selective deposition: each precursor on bare Ge(100), with buckled dimers (p(2×2))", "what_changes": "the precursor"}], "method": {"slab": "The slab was cut from the bulk crystal, with 7 atomic layers and an H-capped back. The lowest 2 layers and their H are held. For this record DFT relaxed all but the 32 held atoms of the slab's 72 (Ge₅₆H₁₆), in a periodic cell of 11.31 by 11.31 Å at 90° (1.28 nm²) that is 30 Å high.", "dft": "Plane-wave PAW DFT, with a cutoff of 510 eV (around which the plane waves fade out), a 2×2 mesh of k-points shifted from Γ by 0.5 and 0.5 of a step, Gaussian smearing of 0.01 eV and a dipole correction. Each gas is one molecule in a box, at the same cutoff. Structures were converged on r²SCAN+rVV10's own forces, to 0.03 eV/Å unless a doubt says otherwise, by our optimiser, in which a learned potential only chooses the next point. Each energy is then a single point with a search for lower electronic states, magnetic ones included. The values in HSE06-D3(BJ), optB88-vdW and rev-vdW-DF2 are such single points on r²SCAN+rVV10's structures, and not those methods' own minima or saddles. ωB97M-V was run only where r²SCAN+rVV10 gives the slab a gap of over 1.2 eV in all the states concerned.", "search_for_poses": "Poses of the whole molecule were proposed by the learned potential PET-MAD-S 1.6.0 and another learned potential, from 240 starts and by brief heating. DFT relaxed 6 of the lowest. The bound state is the lowest that stayed whole, of those and of the reactions' own starts, and a lower one may exist.", "search_for_reactions": "The sorts of reaction were chosen by rule, from the molecule's groups and the face's sites. Each was searched with the potential PET-MAD (PET-MAD-S 1.6, learned from r²SCAN without spin), with D3(BJ) added, from many docked starts at a few sites of each kind and from the lowest poses, by climbing from half-made bonds and by driving them. A second search with a learned potential proposed further paths. DFT followed the likeliest paths of the likeliest sorts, going by their tops and by how firmly their products are held. A product is its own path's, and a lower one may lie at another site. A saddle has a negative curvature in DFT, and was followed down on both sides. No barrier was searched for between the gas, the bound state and a path's own start. A lower path, or another reaction altogether, may exist.", "warnings": "The optimiser's points go through the program's interface for dynamics, which can warn of a trajectory's energy whenever the search jumps to an unrelated structure. A real change of electronic state at a given structure shows against its single point, and is then listed as a doubt.", "states": "All of these are r²SCAN+rVV10's, unless a key names another method. An atom's number is its place in the cell, and a bonded neighbour is any atom within about 1.3 times the sum of the covalent radii, which at a saddle can be a mere contact. Energies count from the surface before the step, with any arriving gas far away. An imaginary wavenumber is from DFT's curvature along a direction that the optimiser's model gave, so its size is a lower limit. Bader's charges are left out where their basins were doubtful, and on a slab with covalent bonds between like atoms, where their signs can mislead. Löwdin's are on another scale, and are too positive by the electrons that their orbitals miss, as their mean shows. Atoms' moments are Hirshfeld's. A slab's gap and edges are those of the whole thin slab at its k-points, surface states and underside included, so they aren't the material's own. Those points omit Γ, so they can overstate even the slab's gap, and serve only to compare states. Where a molecule has no bound empty level, its LUMO is a state of its box. The dipole is the whole cell's, and is positive where its positive end is on top. Lists of vibrations hold the other atoms still, and so can give a smaller imaginary one. Positions are those of the molecule and the atoms that hold it, with the vacuum along +z."}, "known_errors": ["This method's transition states missed our check against measurements: r²SCAN+rVV10 put 18 of 19, mostly of small molecules on silicon and metals, lower against the gas than experiments do, and was off by 0.38 eV on average (76% of their mean size, or 3.7 decades in a rate at 250 °C), and rev-vdW-DF2 by 0.30 eV (59%). A second check judged r²SCAN+rVV10's mean errors by pass marks that we fixed beforehand. Its measurements are mostly of small molecules, and its desorptions mostly of weakly bound ones, near 200 K. The 55 free-energy barriers to desorption from metals were 22% off, mostly too high, which passes, but is no better than guessing one value for all (rev-vdW-DF2 was 30% off, mostly too low, and misses). Without Au and Ag r²SCAN+rVV10's error is 32%, which would miss. The 31 on bare oxides and graphite were 18% off, which passes (rev-vdW-DF2 was 29% off, and misses). The 20 prefactors of desorption were 1.5 decades off, mostly too high, which only just passes, but is no better than guessing one value for all. The 16 free-energy barriers to a first reaction on metals were 26% off, mostly too low, which misses (rev-vdW-DF2 was 26% off, mostly too low, and misses). The 14 free-energy barriers to a layer's decomposition on metals were 51% off, mostly too high, which misses, and is no better than guessing one value for all (rev-vdW-DF2 was 50% off, and misses). The worst was four times too high, in a perfect layer that left its fragments no free site, and 3 more layers gave no value. The 10 chances that a precursor reacts at a collision were 4.2 decades off, too high in 8, which misses, and is no better than guessing one value for all (rev-vdW-DF2 was 4.0 decades off, too high in 8, and misses). About half of those references are our estimates from the dose that saturates a face, whereas the calculation is for its best site. The 12 chances that H₂ or CH₄ reacts at a collision with a metal were 1.6 decades off, too high in 12, which passes (rev-vdW-DF2 was 1.0 decades off, too high in 10, and passes). The 43 full layers' densities were 27% off, which misses. On metals the outcome was right for 42 of 43 molecules that react on heating, and 18 of 27 that leave whole, which misses. Another 5 of its slowest cases hadn't ended. No rate was checked for a precursor of Mo, Ru or Hf, on a native oxide, or for any precursor on a layer.", "In r²SCAN+rVV10, 39 bound states moved by 0.02 eV on average (1% of the binding), and by 0.2 eV at most. The tops of 34 fastest reactions moved by 0.11 eV (11% of the barrier): four were lower by 0.1 to 0.5 eV, and three were higher, the worst by 0.8 and 1.2 eV. Once a slower reaction's top fell by 0.5 eV, which made it the fastest. Both searches share their potentials and their rules for sites, so they can miss the same path.", "Outside the rates, energies are electronic ones, extrapolated to no smearing, with no zero-point, thermal or entropy terms and no spin–orbit coupling. They hold for this slab and coverage, and the slab's size wasn't varied for this case.", "The face is one ideal slab, without steps, defects or impurities other than any that its description names, and it carries one such molecule in each cell.", "These are calculated steps on ideal slabs, and no forecast of whether or where a film grows, even where the methods agree. A rule that we built on such steps called 22 of 50 published cases of selective deposition rightly (44%), where always saying “no selectivity” gets 25."], "doubts": ["The p(2×2) buckling stands in for the real face's closely related c(4×2).", "Scissions were searched for within a row of dimers. One across the trough between two rows is given only if a pose fell that way, and its top might be lower, as one molecule's was by 0.25 eV."], "binding": {"value": {"quantity": "adsorption energy, which is negative where it binds. With its sign turned it's the barrier to desorption, if none lies in the way of adsorption", "eV": {"r²SCAN+rVV10": -1.55, "HSE06-D3(BJ)": -1.7, "optB88-vdW": -1.35, "rev-vdW-DF2": -1.26}, "agreement": "The slab's 4 methods with dispersion agree on the sign, and span 0.44 eV, or 28% of r²SCAN+rVV10's value."}, "relaxed_poses_above_the_lowest_in_r²SCAN+rVV10_eV": "0.00, 0.00, 0.00, 0.01, 0.02, 0.03. These are the relaxations' own energies, before any search for a lower magnetic state.", "held_by": "1 bond between its P and the face's Ge", "shortest_distances_Å": {"its P to the face's Ge": 2.37}, "states": {"the surface alone": {"bonded_neighbours_Å": {"Ge46": "Ge53 2.44, Ge33 2.48, Ge38 2.49, Ge54 2.53", "Ge53": "Ge46 2.44, Ge45 2.44, Ge50 2.53"}, "loewdin_charges_e": {"Ge46": 0.0, "Ge53": 0.2, "mean of all atoms": 0.03}, "gap_eV": {"r²SCAN+rVV10": 0.42, "HSE06-D3(BJ)": 0.76}, "band_edges_from_the_vacuum_eV": {"r²SCAN+rVV10": {"highest_filled": -5.0, "lowest_empty": -4.58}, "HSE06-D3(BJ)": {"highest_filled": -5.1, "lowest_empty": -4.34}}, "dipole_e_Å": -0.15}, "the free molecule": {"bonded_neighbours_Å": {"P73": "H75 1.42, H74 1.42, C77 1.88"}, "loewdin_charges_e": {"P73": 0.2, "mean of all atoms": 0.03}, "homo_lumo_gap_eV": {"r²SCAN+rVV10": 5.8, "HSE06-D3(BJ)": 6.07}}, "the bound molecule": {"bonded_neighbours_Å": {"Ge46": "Ge38 2.44, Ge33 2.47, Ge53 2.48, Ge54 2.53", "Ge53": "P73 2.37, Ge45 2.47, Ge46 2.48, Ge50 2.60", "P73": "H75 1.41, H74 1.41, C77 1.85, Ge53 2.37"}, "loewdin_charges_e": {"Ge46": 0.0, "Ge53": 0.01, "P73": 0.59, "mean of all atoms": 0.03}, "gap_eV": {"r²SCAN+rVV10": 0.53, "HSE06-D3(BJ)": 0.87}, "dipole_e_Å": 0.54}}, "vibrations": {"method": "r²SCAN+rVV10, harmonic, with imaginary wavenumbers written as negative", "moving_atoms": "C4H11P", "zero_point_energy_less_the_reactants_eV": 0.04, "wavenumbers_per_cm": [3098, 3090, 3085, 3083, 3081, 3079, 3010, 3006, 3000, 2426, 2389, 1502, 1495, 1492, 1471, 1467, 1467, 1421, 1391, 1388, 1231, 1225, 1203, 1052, 1042, 1031, 966, 952, 946, 831, 811, 796, 594, 449, 395, 367, 364, 317, 285, 272, 234, 219, 166, 87, 77, 62, 34, 24]}, "positions_Å": "Ge33 2.83 5.66 12.71; Ge38 0.01 8.49 12.44; Ge45 -1.57 4.22 14.03; Ge46 1.41 7.23 13.99; Ge50 -2.35 8.02 15.74; Ge53 -0.59 6.23 15.07; Ge54 2.38 8.90 15.62; P73 0.62 5.59 17.01; H74 1.83 4.96 16.64; H75 1.11 6.75 17.64; C76 -1.37 5.08 18.83; C77 -0.01 4.54 18.40; C78 -0.12 3.10 17.89; C79 1.00 4.62 19.55; H80 -1.75 4.49 19.66; H81 -1.31 6.13 19.15; H82 -2.10 5.02 18.01; H83 -0.51 2.47 18.69; H84 0.85 2.71 17.58; H85 -0.81 3.03 17.05; H86 1.99 4.26 19.24; H87 1.10 5.63 19.93; H88 0.66 3.97 20.36"}, "reactions": [{"sort": "scission of its P–H bond", "equation": "PH₂(tBu) → PH(tBu)* + H*", "reacting_bonds": {"where_the_path's_search_began": "with the molecule's P brought to a Ge atom bonded to three Ge, and its H to a Ge atom bonded to three Ge, across the bond between those", "bonds_to_form": ["P73–Ge49", "H74–Ge52"], "bonds_to_break": ["P73–H74"], "bonds_free_to_break_or_stay": ["Ge49–Ge52"]}, "outcome": "One saddle was found on the path. Another proposed path has a saddle 0.13 eV lower in r²SCAN+rVV10, but was passed over, as its product was poorer or its other stages higher or not found.", "values": [{"quantity": "barrier, from the bound molecule to the highest saddle", "eV": {"r²SCAN+rVV10": 0.88, "HSE06-D3(BJ)": 1.01, "optB88-vdW": 0.95, "rev-vdW-DF2": 0.89}, "agreement": "The slab's 4 methods with dispersion span 0.13 eV, or 15% of r²SCAN+rVV10's value."}, {"quantity": "energy of the highest saddle, from the reactants apart", "eV": {"r²SCAN+rVV10": -0.66, "HSE06-D3(BJ)": -0.69, "optB88-vdW": -0.4, "rev-vdW-DF2": -0.37}, "agreement": "The slab's 4 methods with dispersion agree on the sign, and span 0.32 eV, or 48% of r²SCAN+rVV10's value."}, {"quantity": "reaction energy with all the products on the surface, from the reactants apart", "eV": {"r²SCAN+rVV10": -1.77, "HSE06-D3(BJ)": -1.85, "optB88-vdW": -1.45, "rev-vdW-DF2": -1.35}, "agreement": "The slab's 4 methods with dispersion agree on the sign, and span 0.50 eV, or 28% of r²SCAN+rVV10's value."}], "states": [{"state": "the path's start", "is": "a minimum", "energy_eV": -1.53, "lengths_Å": {"P73–Ge49": 2.37, "H74–Ge52": 3.46, "P73–H74": 1.41, "Ge49–Ge52": 2.59}, "bonded_neighbours_Å": {"Ge49": "P73 2.37, Ge41 2.48, Ge42 2.48, Ge52 2.59", "Ge52": "Ge45 2.51, Ge44 2.51, Ge49 2.59", "P73": "H74 1.41, H75 1.41, C77 1.85, Ge49 2.37", "H74": "P73 1.41"}, "loewdin_charges_e": {"Ge49": 0.01, "Ge52": -0.17, "P73": 0.6, "H74": 0.04, "mean of all atoms": 0.03}, "gap_eV": {"r²SCAN+rVV10": 0.52, "HSE06-D3(BJ)": 0.87}, "dipole_e_Å": 0.57}, {"state": "the saddle", "is": "a saddle", "energy_eV": -0.66, "lengths_Å": {"P73–Ge49": 2.34, "H74–Ge52": 1.93, "P73–H74": 1.66, "Ge49–Ge52": 2.53}, "angles_deg": {"H74–P73–Ge49": 86, "Ge52–Ge49–P73": 78, "P73–H74–Ge52": 118, "Ge49–Ge52–H74": 75}, "imaginary_wavenumber_per_cm": 773, "bonded_neighbours_Å": {"Ge49": "P73 2.34, Ge42 2.44, Ge41 2.45, Ge52 2.53", "Ge52": "H74 1.93, Ge44 2.48, Ge45 2.49, Ge49 2.53", "P73": "H75 1.42, H74 1.66, C77 1.89, Ge49 2.34", "H74": "P73 1.66, Ge52 1.93"}, "loewdin_charges_e": {"Ge49": 0.01, "Ge52": -0.08, "P73": 0.36, "H74": 0.05, "mean of all atoms": 0.03}, "gap_eV": {"r²SCAN+rVV10": 0.55, "HSE06-D3(BJ)": 0.9}, "dipole_e_Å": 0.33}, {"state": "the path's end", "is": "a minimum", "energy_eV": -1.77, "lengths_Å": {"P73–Ge49": 2.33, "H74–Ge52": 1.54, "P73–H74": 3.32, "Ge49–Ge52": 2.5}, "bonded_neighbours_Å": {"Ge49": "P73 2.33, Ge41 2.47, Ge42 2.48, Ge52 2.50", "Ge52": "H74 1.54, Ge44 2.45, Ge45 2.45, Ge49 2.50", "P73": "H75 1.43, C77 1.88, Ge49 2.33", "H74": "Ge52 1.54"}, "loewdin_charges_e": {"Ge49": 0.06, "Ge52": 0.11, "P73": 0.17, "H74": -0.02, "mean of all atoms": 0.03}, "gap_eV": {"r²SCAN+rVV10": 0.56, "HSE06-D3(BJ)": 0.91}, "dipole_e_Å": 0.02}], "vibrations_at_its_top": {"method": "r²SCAN+rVV10, harmonic, with imaginary wavenumbers written as negative", "moving_atoms": "C4H11Ge2P", "zero_point_energy_less_the_reactants_eV": -0.06, "wavenumbers_per_cm": [3099, 3093, 3092, 3077, 3073, 3066, 3007, 3002, 2994, 2390, 1499, 1492, 1484, 1469, 1463, 1459, 1415, 1386, 1383, 1270, 1231, 1218, 1176, 1049, 1026, 991, 961, 949, 942, 807, 781, 586, 552, 417, 387, 385, 344, 297, 285, 277, 238, 232, 217, 213, 185, 183, 132, 109, 97, 77, 54, 38, 29, -780]}, "positions_Å": {"the saddle": "Ge41 4.21 4.08 14.05; Ge42 7.23 7.10 14.04; Ge44 7.03 1.52 14.02; Ge45 9.78 4.25 14.05; Ge49 6.19 5.14 15.05; Ge52 7.93 3.35 15.44; P73 6.29 5.09 17.38; H74 7.17 3.70 17.18; H75 7.47 5.85 17.58; C76 5.30 5.88 19.86; C77 5.05 6.11 18.37; C78 5.27 7.57 18.00; C79 3.64 5.66 17.99; H80 4.61 6.49 20.45; H81 5.15 4.84 20.14; H82 6.32 6.17 20.14; H83 4.54 8.19 18.53; H84 5.13 7.74 16.93; H85 6.27 7.91 18.27; H86 3.46 5.80 16.92; H87 3.47 4.61 18.22; H88 2.91 6.26 18.53", "the path's end": "Ge41 4.27 4.09 14.08; Ge42 7.21 7.05 14.09; Ge44 7.02 1.49 13.98; Ge45 9.82 4.30 13.98; Ge49 6.15 5.15 15.28; Ge52 7.93 3.39 15.22; P73 5.93 5.03 17.60; H74 8.35 2.97 16.64; H75 7.18 5.66 17.85; C76 4.89 6.50 19.66; C77 4.82 6.46 18.13; C78 5.27 7.81 17.57; C79 3.40 6.12 17.69; H80 4.23 7.29 20.03; H81 4.57 5.56 20.10; H82 5.90 6.72 20.01; H83 4.61 8.61 17.93; H84 5.22 7.82 16.47; H85 6.29 8.04 17.86; H86 3.32 6.08 16.60; H87 3.08 5.15 18.08; H88 2.70 6.88 18.04"}}, {"sort": "scission of its P–tBu bond", "equation": "PH₂(tBu) → PH₂* + tBu*", "outcome": "All the structures that it had calculated, on any proposed path, were then linked to their near neighbours. The top that is given is the highest structure on the lowest such chain from the whole molecule to a product of this sort, perhaps at another site. That product is the one given on the surface. Any doubts or notes on a saddle or a path are the first search's.", "doubts": ["Its top is the highest structure on the lowest way through all that DFT's search calculated, and may be no true saddle.", "Some of these results are doubtful; see the notes after them."], "values": [{"quantity": "barrier, from the bound molecule to the approximate top", "eV": {"r²SCAN+rVV10": 1.96, "HSE06-D3(BJ)": 2.18, "optB88-vdW": 1.86, "rev-vdW-DF2": 1.93}, "agreement": "The slab's 4 methods with dispersion span 0.32 eV, or 16% of r²SCAN+rVV10's value."}, {"quantity": "energy of the approximate top, from the reactants apart", "eV": {"r²SCAN+rVV10": 0.42, "HSE06-D3(BJ)": 0.48, "optB88-vdW": 0.51, "rev-vdW-DF2": 0.66}, "agreement": "The slab's 4 methods with dispersion agree on the sign, and span 0.24 eV, or 57% of r²SCAN+rVV10's value."}, {"quantity": "reaction energy with all the products on the surface, from the reactants apart", "eV": {"HSE06-D3(BJ)": -1.8, "optB88-vdW": -1.45, "rev-vdW-DF2": -1.33}}], "states": [{"state": "the approximate top", "lengths_Å": {"P73–Ge53": 2.35, "C77–Ge54": 3.49, "P73–C77": 3.59}, "bonded_neighbours_Å": {"Ge53": "P73 2.35, Ge45 2.46, Ge46 2.47, Ge50 2.58", "Ge54": "Ge46 2.48, Ge43 2.49, Ge55 2.51", "P73": "H75 1.43, H74 1.43, Ge53 2.35", "C77": "C79 1.47, C76 1.48, C78 1.49"}, "loewdin_charges_e": {"Ge53": 0.07, "Ge54": -0.04, "P73": -0.03, "C77": 0.18, "mean of all atoms": 0.03}, "moments_muB": {"cell": 0.0, "C77": -0.43, "Ge54": 0.26}, "gap_eV": {"r²SCAN+rVV10": 0.18, "HSE06-D3(BJ)": 0.46}, "dipole_e_Å": 0.3}, {"state": "the products together on the surface", "bonded_neighbours_Å": {"Ge53": "P73 2.36, Ge45 2.46, Ge46 2.47, Ge50 2.59", "Ge54": "C77 2.01, Ge43 2.45, Ge46 2.47, Ge55 2.52", "P73": "H74 1.43, H75 1.43, Ge53 2.36", "C77": "C79 1.52, C78 1.52, C76 1.53, Ge54 2.01"}, "loewdin_charges_e": {"Ge53": 0.07, "Ge54": 0.24, "P73": -0.02, "C77": -0.05, "mean of all atoms": 0.03}, "gap_eV": {"r²SCAN+rVV10": 0.49, "HSE06-D3(BJ)": 0.83}, "dipole_e_Å": -0.03}], "notes_on_the_results": {"doubts": ["A stretch of that way, between two like minima, has no located saddle, and a higher one may lie there.", "The single point of the saddle has a force of 0.24 eV/Å, where the run that made its structure had 0.02. That run had no spin, and the single point has moments."]}}], "rates": {"about": "Rates are by transition-state theory, from each named method's energies on r²SCAN+rVV10's structures, with a value for each temperature. The spread is the range of the methods' logarithms. rev-vdW-DF2 and optB88-vdW are close kin, so their agreement shows little. Gases are ideal, with their translation, rigid rotation, symmetry number and spin. Calculated vibrations are r²SCAN+rVV10's harmonic ones, of the whole molecule and of the surface's light atoms that it engages. A small imaginary one counts as real, and any under 50 cm⁻¹ is raised to that. Estimated vibrations come from a rule of ours, which turns a gas's rigid motions into soft vibrations and is fitted to calculated ones, so their prefactors are only typical ones. On 919 calculated states, most of them outside that fit, it misses the free energy's thermal part by 12% on average (about 13-fold in a rate at 280 °C), and by far more with bulky ligands, so it's shifted to match a like calculated state where there is one. Every site is taken to cover 0.2 nm², to match the calculated one, to ignore its neighbours and to trap each molecule that strikes it while it's empty. Desorption follows from that by detailed balance. “At once” marks a constant over kT/h, about 10¹³ s⁻¹, where this theory fails and no spread is given. A reaction's rate is how fast an unreacted site is converted for good, if that were its only reaction. A product can fall back until its by-product leaves, or until a further step uses it up, which is assumed to take a second. Only the time that a site spends unreacted is counted, so a rate can exceed that step's. The rate includes the wait for a molecule, so it can't exceed the collisions, and methods that all reach that limit may still differ on the barrier. Tunnelling, other conformers and a weakly bound molecule's free gliding are left out, so the spread isn't the whole error. These are single steps on an ideal face, and not rates of growth.", "celsius": [150, 250, 350, 450], "gas_pressure_Pa": 10, "log10_collisions_with_a_site_per_second": [4.4, 4.4, 4.3, 4.3], "the_whole_molecule": {"vibrations": "calculated", "entropy_of_adsorption_J_per_mol_K_at_250_C_and_1_bar": -172, "desorption": {"log10_prefactor_per_second_at_250_C": 17.1, "arrhenius_activation_energy_eV_at_250_C": {"r²SCAN+rVV10": 1.43, "rev-vdW-DF2": 1.14, "optB88-vdW": 1.23, "HSE06-D3(BJ)": 1.58}, "log10_rate_constant_per_second": {"r²SCAN+rVV10": [0.1, 3.4, 5.6, 7.2], "rev-vdW-DF2": [3.5, 6.2, 7.9, 9.1], "optB88-vdW": [2.5, 5.3, 7.2, 8.5], "HSE06-D3(BJ)": [-1.7, 1.9, 4.3, 6.1], "spread": [5.2, 4.3, 3.6, 3.0]}}, "log10_share_of_sites_taken_if_it_did_not_react": {"r²SCAN+rVV10": [0.0, 0.0, -1.3, -2.8], "rev-vdW-DF2": [-0.1, -1.8, -3.6, -4.8], "optB88-vdW": [0.0, -1.0, -2.9, -4.2], "HSE06-D3(BJ)": [0.0, 0.0, -0.3, -1.8], "spread": [0.1, 1.8, 3.3, 3.0]}}, "reactions": [{"equation": "PH₂(tBu) → PH(tBu)* + H*", "note": "By r²SCAN+rVV10 at 250 °C its product mostly falls back, so its rate rests on the assumed further step, and would be higher if that is quicker.", "vibrations": "calculated", "over_its_transition_state_from_the_bound_molecule": {"log10_prefactor_per_second_at_250_C": 12.7, "arrhenius_activation_energy_eV_at_250_C": {"r²SCAN+rVV10": 0.79, "rev-vdW-DF2": 0.81, "optB88-vdW": 0.86, "HSE06-D3(BJ)": 0.93}, "log10_rate_constant_per_second": {"r²SCAN+rVV10": [3.2, 5.0, 6.3, 7.2], "rev-vdW-DF2": [3.1, 4.9, 6.2, 7.1], "optB88-vdW": [2.4, 4.4, 5.7, 6.7], "HSE06-D3(BJ)": [1.7, 3.8, 5.2, 6.2], "spread": [1.5, 1.2, 1.1, 1.0]}}, "log10_reverse_rate_constant_per_second": {"r²SCAN+rVV10": [0.2, 2.6, 4.3, 5.5], "rev-vdW-DF2": [1.6, 3.8, 5.2, 6.3], "optB88-vdW": [0.9, 3.2, 4.8, 5.9], "HSE06-D3(BJ)": [-0.6, 2.0, 3.8, 5.0], "spread": [2.2, 1.8, 1.4, 1.3]}, "log10_rate_of_first_reaching_its_product_per_site_per_second": {"r²SCAN+rVV10": [3.2, 4.3, 4.3, 4.0], "rev-vdW-DF2": [3.0, 3.1, 2.6, 2.2], "optB88-vdW": [2.4, 3.4, 2.9, 2.5], "HSE06-D3(BJ)": [1.7, 3.7, 4.2, 4.1], "spread": [1.5, 1.2, 1.7, 1.9]}, "log10_rate_per_site_per_second_if_it_were_the_only_reaction": {"r²SCAN+rVV10": [2.8, 2.4, 0.7, -1.2], "rev-vdW-DF2": [1.4, -0.6, -2.6, -4.1], "optB88-vdW": [1.5, 0.2, -1.9, -3.4], "HSE06-D3(BJ)": [1.6, 1.7, 1.1, -0.6], "spread": [1.4, 3.0, 3.7, 3.5]}}, {"equation": "PH₂(tBu) → PH₂* + tBu*", "note": "An approximate top stands in for its transition state, so its rate is rough.", "vibrations": "calculated and estimated", "over_its_transition_state_from_the_bound_molecule": {"log10_prefactor_per_second_at_250_C": 12.7, "log10_rate_constant_per_second": {"r²SCAN+rVV10": [-10.3, -5.9, -2.9, -0.7], "rev-vdW-DF2": [-9.8, -5.5, -2.6, -0.5], "optB88-vdW": [-9.1, -4.9, -2.1, 0.0], "HSE06-D3(BJ)": [-12.9, -8.0, -4.7, -2.3], "spread": [3.8, 3.1, 2.6, 2.3]}}, "log10_rate_per_site_per_second_if_it_were_the_only_reaction": {"r²SCAN+rVV10": [-10.3, -5.9, -4.2, -3.6], "rev-vdW-DF2": [-9.9, -7.3, -6.2, -5.3], "optB88-vdW": [-9.1, -5.9, -4.9, -4.3], "HSE06-D3(BJ)": [-12.9, -8.0, -5.0, -4.0], "spread": [3.8, 2.1, 2.0, 1.7]}}]}, "run_times": ["placing of the adsorbate's starts, by geometry alone: 3 s on 4 vCPUs (AMD EPYC).", "relaxations with a learned potential, and not DFT, 2 runs (88 atoms): 2 to 37 s each on one shared H100.", "anneals by molecular dynamics, and relaxations with a learned potential, and not DFT, 3 runs (88 atoms): 10 to 59 s each on one shared H100.", "search for poses with the learned potential PET-MAD-S 1.6.0 and D3 (88 atoms): 731 s on 16 vCPUs (AMD EPYC).", "r²SCAN+rVV10 relaxation, with the learned potential PET-MAD choosing the steps, 13 runs (72 to 88 atoms): 62 to 413 s each on 16 vCPUs (AMD EPYC, Intel Xeon).", "r²SCAN+rVV10 single point, with a search for lower electronic states, 15 runs (72 to 88 atoms): 183 to 1,806 s each on 16 vCPUs (AMD EPYC, Intel Xeon).", "r²SCAN+rVV10 relaxation of a molecule in the DFT code, with the learned potential PET-MAD choosing the steps (16 atoms): 20 s on 8 vCPUs (AMD EPYC).", "r²SCAN+rVV10 single point of a molecule in the DFT code, with a search for lower electronic states (16 atoms): 39 s on 8 vCPUs (AMD EPYC).", "search for the step's paths with the learned potential PET-MAD and D3(BJ), 2 runs (88 atoms): 2,342 to 8,267 s each on 16 vCPUs (AMD EPYC).", "first guesses at the step's saddles with the learned potential PET-MAD and D3(BJ), 2 runs (88 atoms): 182 to 383 s each on 16 vCPUs (AMD EPYC, Intel Xeon).", "searches for saddles and their ends with a learned potential, and not DFT, 6 runs (88 atoms): 14 to 121 s each on one shared H100.", "turning groups about their bonds, with no energies, 2 runs: 2 s each on 4 vCPUs (Intel Xeon).", "checks of the proposed structures with the learned potential PET-MAD and D3(BJ), 2 runs (88 atoms): 90 to 183 s each on 8 vCPUs (AMD EPYC, Intel Xeon).", "r²SCAN+rVV10 search for saddles and their ends in the DFT code, with the learned potential PET-MAD choosing the steps, 3 runs (88 atoms): 2,583 to 54,008 s each on 32 vCPUs (Intel Xeon).", "rev-vdW-DF2 single point of a molecule in the DFT code, with a search for lower electronic states (16 atoms): 27 s on 8 vCPUs (Intel Xeon).", "optB88-vdW single point of a molecule in the DFT code, with a search for lower electronic states (16 atoms): 33 s on 8 vCPUs (Intel Xeon).", "HSE06-D3(BJ) single point of a molecule in the DFT code, with a search for lower electronic states (16 atoms): 36 s on 8 vCPUs (Intel Xeon).", "rev-vdW-DF2 single point, with a search for lower electronic states, 4 runs (72 to 88 atoms): 237 to 453 s each on 16 vCPUs (Intel Xeon).", "optB88-vdW single point, with a search for lower electronic states, 4 runs (72 to 88 atoms): 143 to 708 s each on 16 vCPUs (AMD EPYC, Intel Xeon).", "HSE06-D3(BJ) single point, with a search for lower electronic states, 3 runs (72 to 88 atoms): 1,027 to 1,282 s each on 16 vCPUs (Intel Xeon).", "rev-vdW-DF2 single points on 3 structures in the DFT code, with a search for lower electronic states, 2 runs (88 atoms): 963 to 1,033 s each on 16 vCPUs (Intel Xeon).", "optB88-vdW single points on 3 structures in the DFT code, with a search for lower electronic states, 2 runs (88 atoms): 438 to 1,316 s each on 16 vCPUs (AMD EPYC).", "HSE06-D3(BJ) single points on 3 structures in the DFT code, with a search for lower electronic states (88 atoms): 2,184 s on 16 vCPUs (AMD EPYC).", "HSE06-D3(BJ) single points on 3 structures in the DFT code, with a search for lower electronic states (88 atoms): 2,662 s on 32 vCPUs (Intel Xeon).", "r²SCAN+rVV10 force constants by finite differences in the DFT code, 9 runs (72 to 88 atoms): 725 to 3,490 s each on 16 vCPUs (Intel Xeon).", "r²SCAN+rVV10 force constants by finite differences in the DFT code (16 atoms): 1,417 s on 8 vCPUs (Intel Xeon).", "HSE06-D3(BJ) single point, with a search for lower electronic states (88 atoms): 490 s on 32 vCPUs (AMD EPYC)."]}